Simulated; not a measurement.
{"formula": "CrAu3", "space_group": "I4/mmm", "property": "Mössbauer parameters", "of": {"nucleus": "197Au"}, "method": {"name": "r²SCAN", "program": "dft", "known_error": "Those of linear gold(I) were 11 to 38% too small, and those of square-planar gold(III) up to 1.9 mm/s off, most of all where the measured one is near zero. These runs use the DFT code's usual PAW data, as the ground state did."}, "notes": ["The hyperfine field rests on the calculated magnetic order, leaves out its orbital and dipolar parts, which can be as large, and isn't given as a value. It has hardly been tested at this nucleus, and may be several times off.", "Spin–orbit coupling is left out, which can move the gradients at and beside Au. In our tests it moved some heavy elements' by next to nothing, and Bi's in Bi₂Se₃ by over half.", "The gradients are those of the magnetic state, whose order, uneven filling of the orbitals or slight distortion can give a site a gradient or an asymmetry that the structure's symmetry forbids.", "Where the asymmetry is near 1, the signs and Vzz's axis say little.", "The remaining notes are on the crystal's structure and ground state.", "r²SCAN puts the magnetic metals Cr, Fe and Co too low in energy beside many of their compounds, so one that has been made can seem unstable, most of all where that element is among its competing phases.", "r²SCAN can give a metal moments that are too large, or that the real one lacks, and can choose the wrong order."], "caution": "Some of these results are doubtful; see the notes after them.", "values": {"sites": {"Au1": {"isomer_shift_mm_per_s": null, "quadrupole_splitting_mm_per_s": -0.41, "Vzz_1e21_V_per_m2": -3.51, "asymmetry": 0.82, "Vzz_axis": "at right angles to c", "contact_hyperfine_field_T": null}, "Au2": {"isomer_shift_mm_per_s": null, "quadrupole_splitting_mm_per_s": 0.01, "contact_hyperfine_field_T": null}, "Au3": {"isomer_shift_mm_per_s": null, "quadrupole_splitting_mm_per_s": -0.21, "Vzz_1e21_V_per_m2": -2.0, "asymmetry": 0, "Vzz_axis": "along c", "contact_hyperfine_field_T": null}}}, "structure": {"cell": {"a": 4.119, "c": 16.017}, "sites": [["Cr", "4e", 0, 0, 0.1268], ["Au", "4c", 0, 0.5, 0], ["Au", "4d", 0, 0.5, 0.25], ["Au", "4e", 0, 0, 0.3759]], "relaxed_in": "r²SCAN", "starting_structure": "a calculated one from the Alexandria database"}, "ground_state": {"method": "r²SCAN", "program": "dft", "energy_above_hull_meV_per_atom": 5, "magnetic_order": "antiferromagnetic"}, "notes_on_the_results": {"notes": ["The parameters are for atoms at rest. Velocities are for the γ ray of 77.3 keV. The splitting has the sign of eQVzz, for the ground level's tabulated quadrupole moment Q of +547 mb (Stone, IAEA, INDC(NDS)-0833, 2021). A site's number counts its element's sites in the structure's order.", "At Au1 the isomer shift comes out as +1.14 mm/s.", "At Au1, a coarser mesh of k-points changes the quadrupole splitting by 0.03 mm/s.", "At Au1 the calculation gives a contact hyperfine field of size 70.5 T.", "At Au2 the isomer shift comes out as +1.17 mm/s.", "At Au2, a coarser mesh of k-points changes the quadrupole splitting by 0.01 mm/s.", "So its gradient, in 10²¹ V/m², isn't given as a value: Vzz = +0.079 along c and η = 0.", "At Au2 the calculation gives a contact hyperfine field of zero.", "At Au3 the isomer shift comes out as +0.80 mm/s.", "At Au3 the calculation gives a contact hyperfine field of size 39.5 T.", "By Löwdin's projections in the DFT code, Au1's d orbitals hold 9.73 electrons, and dxy + dx²−y² − (dxz + dyz)/2 − dz² is 0.00, with z along the axis of Vzz; Au2's d orbitals hold 9.73 electrons, and dxy + dx²−y² − (dxz + dyz)/2 − dz² is +0.01, with z along the axis of Vzz; Au3's d orbitals hold 9.74 electrons, and dxy + dx²−y² − (dxz + dyz)/2 − dz² is 0.00, with z along the axis of Vzz. These counts move charge from anions to cations, so they compare only between sites with like neighbours, and to about 0.03 electron. A positive imbalance makes Vzz more positive, but uneven p orbitals, which aren't counted, often outweigh it.", "The isomer shift is against a source in Pt, from the density at the nucleus by a straight line that is fitted to the measured shifts of 12 sites. It misses those by nearly a fifth of their range, so the shift isn't given as a value."]}, "run_times": {"this_property": ["r²SCAN single point with electric field gradients (16 atoms, 676 k-points, spin-polarised): 57 s on 16 vCPUs (Intel Xeon).", "r²SCAN single point with electric field gradients on a coarser k-mesh as a check (16 atoms, 324 k-points, spin-polarised): 3.8 min on 4 vCPUs (Intel Xeon).", "r²SCAN single point (16 atoms, 324 k-points, spin-polarised): 25 s on 16 vCPUs (AMD EPYC).", "Together these used 37 vCPU-minutes."]}}